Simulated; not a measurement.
{"formula": "Cu2Al2Te3Se", "space_group": "C2", "property": "point defect", "of": {"defect": "Te on Se's site"}, "method": {"name": "HSE06 supercell at one k-point, with the atoms held where r²SCAN+rVV10 left them after a search in PBEsol, and corrected for its size", "program": "VASP 6.6.1, with our DFT code for the band gap and the permittivities, and pydefect 0.10.1 for the correction", "known_error": "This sort of defect wasn't checked systematically, but donors' levels deeper than 0.1 eV were 0.3 eV from measured ones on average, and anion vacancies' 0.5 eV."}, "notes": ["Charges from +2 to −2 were calculated, in a supercell of 48 atoms whose images lie 11.0 Å apart. There, at one mean-value k-point, away from Γ, VASP relaxed 15 defect structures with PBEsol, and then, with r²SCAN+rVV10, the best at each charge that the defect held. A relaxation stops, often at its first step in the second functional, once it is predicted to gain under 4 meV more in the first or 8 meV in the second, and that gain is counted. One that runs out of steps may have up to 50 meV left. The size correction (after Kumagai and Oba) uses a static permittivity of 9.7 to 10.1 by axis.", "An electron that might trap itself beside it wasn't sought. Only the nearest neighbours are listed, so longer bonds may be left out.", "The remaining notes are on the crystal's structure and ground state.", "r²SCAN+rVV10 puts Cu's and Ag's filled d levels too high, so such a compound's gap is typically 0.6 to 1.1 eV too narrow, and can close."], "values": {"host_band_gap_eV": 2.05, "stable_charges": [0], "transition_levels": []}, "structure": {"cell": {"a": 13.076, "b": 5.901, "c": 5.909, "beta": 116.39}, "sites": [["Cu", "4c", 0.1195, 0, 0.8569], ["Al", "4c", 0.1204, 0.474, 0.3827], ["Te", "2a", 0, 0.7421, 0], ["Te", "4c", 0.2498, 0.7359, 0.7594], ["Se", "2b", 0, 0.236, 0.5]], "relaxed_in": "r²SCAN+rVV10", "starting_structure": "a calculated one from the Open Quantum Materials Database"}, "ground_state": {"method": "r²SCAN+rVV10", "program": "our DFT code", "energy_above_hull_meV_per_atom": 13, "magnetic_order": "none"}, "notes_on_the_results": {"notes": ["VASP then ran HSE06 on one of the defect's structures and on the perfect cell, with the atoms held. Those are the states that were stable in r²SCAN or might become so, and the hybrid hasn't tested any other charge. The valence-band top is the perfect cell's highest level, moved by r²SCAN's step from its k-point to the true top, and the gap of 2.0 eV is HSE06's by our DFT code. These values leave out spin–orbit coupling, which narrows the ground state's gap by 0.10 eV.", "The defect is neutral at every Fermi level, with no level found in the gap. No positive state was found to be stable in the gap. No negative state was found to be stable in the gap.", "Counting from the valence-band top, the study from r²SCAN+rVV10's energies, in the same gap, has no level in the gap.", "At a charge of 0, it has 2 Cu at 2.55 Å and 2 Al at 2.60 Å, where Se had 2 Cu at 2.43 Å and 2 Al at 2.43 Å."]}, "run_times": {"this_property": ["Our DFT code, r²SCAN single point, 2 runs (8 atoms): 12 s (48 k-points) and 21 s (200 k-points) on 4 vCPUs (AMD EPYC).", "Our DFT code, r²SCAN single point with band energies, 3 runs (8 atoms): from 11 s (48 k-points, bands at 20 k-points) to 24 s (48 k-points, bands at 106 k-points) on 4 vCPUs (AMD EPYC), summing to 57 s.", "Our DFT code, HSE06 single point with band energies (8 atoms, 75 k-points, bands at 3 k-points): 2.0 min on 16 vCPUs (AMD EPYC).", "Our DFT code, r²SCAN DFPT Γ-point phonons, permittivity and Born charges with their ground state (8 atoms, 128 k-points, further k-points of its own for the field's response): 1.7 min on 16 vCPUs (AMD EPYC).", "pydefect, finite-size charge corrections, 12 runs: 2 to 3 s each on 4 vCPUs, summing to 30 s.", "Its runs, timed or not, include those on the perfect crystal, and the semilocal search for the defect's structures."]}}